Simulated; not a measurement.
{"formula": "CeIn3", "space_group": "Pm-3m", "property": "relaxed structure and ground state", "method": {"name": "PBE", "program": "dft", "in_general": "The crystal is relaxed with density functional theory in a plane-wave PAW code, using PBE, a GGA functional, with spin. DFT starts from a learned potential's guess (PET-MAD or PET-OMat) where that lies near the starting structure, and from the starting structure too where the guess goes far. A few collinear magnetic orders are tried wherever a moment survives, and the relaxation keeps the starting symmetry unless such an order lowers it. All this is at 0 K, for perfectly ordered crystals, without zero-point energy, spin–orbit coupling, a Hubbard U or long-range dispersion forces."}, "notes": ["Ce's 4f electrons are in the valence. Functionals often place such levels poorly, and we haven't tested PBE on them."], "values": {"volume_Å3_per_atom": 26.23, "density_g_per_cm3": 7.67, "formation_energy_eV_per_atom": -0.42, "band_gap_eV": 0.0, "magnetic_order": "antiferromagnetic", "net_spin_moment_μB_per_formula_unit": 0.0, "largest_atomic_spin_moment_μB": 0.79}, "structure": {"cell": {"a": 4.716}, "sites": [["Ce", "1a", 0, 0, 0], ["In", "3c", 0, 0.5, 0.5]], "relaxed_in": "PBE", "starting_structure": "a measured one from the Crystallography Open Database", "before_relaxation": {"space_group": "Pm-3m", "cell": {"a": 4.691}, "sites": [["Ce", "1a", 0, 0, 0], ["In", "3c", 0, 0.5, 0.5]]}}, "measured": ["Measured at an unlisted temperature: a = 4.691 Å (Moshopoulou et al., Acta Crystallographica B, 2006; COD 2100455). The relaxed volume is 1.6% larger."], "notes_on_the_results": {"notes": ["Relaxed CeIn₃: space group Pm-3m, 4 atoms in the primitive cell, 26.23 Å³ per atom, 7.67 g/cm³", "Neighbours: Ce has 12 In at 3.34 Å [cuboctahedron]. In has 4 Ce at 3.34 Å and 8 In at 3.34 Å [cuboctahedron].", "Formation energy: −0.420 eV per atom, from fcc Ce (space group Fm-3m) and tetragonal In (space group I4/mmm).", "Magnetism: antiferromagnetic, with no net moment. Spins are opposed in 1/3 of the Ce–Ce pairs at 4.72 Å and in 2/3 at 6.67 Å. The spins form alternating (100) layers, 4.7 Å apart. The moments within atomic spheres, whose radii are about 0.4 of each atom's shortest bond and so grow with it, are Ce ±0.79 μB.", "This is the lowest state found from five collinear starts. On the structure relaxed from parallel spins, rougher runs with fewer k-points give the states these energies in meV per Ce, by the share of Ce–Ce pairs that are opposed: this order (1/3 at 4.72 Å), −5.5; 2/3 at 4.72 Å, −1.9; parallel, 0; all at 4.72 Å, +1.5. With the full k-points, and relaxed only where that promised a gain, this state lies 9.4 meV per Ce below parallel spins. This order promised next to none, so its structure is the one to which the parallel start relaxed. The list leaves out the state without moments, which lies at +32.", "Band gap (PBE): none, so it is a metal. The density of states at the Fermi level, averaged over about 0.1 eV, is 1.76 per eV per atom."]}, "run_times": {"this_calculation": ["PBE single point, 7 runs: from 2 s (4 atoms, 500 k-points, light settings) to 30 s (8 atoms, 250 k-points, spin-polarised, light settings) on 4 vCPUs, summing to 98 s.", "PBE single point (8 atoms, 1,024 k-points, spin-polarised): 29 s on 16 vCPUs (AMD EPYC).", "PBE relaxation (4 atoms, 500 k-points, spin-polarised, 5 steps): 17 s on 4 vCPUs (AMD EPYC).", "PBE relaxation (4 atoms, 2,048 k-points, spin-polarised, 2 steps): 9 s on 16 vCPUs (AMD EPYC).", "PBE single point with band energies (8 atoms, 1,024 k-points, bands at 121 k-points, spin-polarised): 71 s on 16 vCPUs (Intel Xeon).", "Together these used 37 vCPU-minutes."]}}